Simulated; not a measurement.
{"formula": "Bi", "space_group": "Pm-3m", "property": "Bader charges", "method": {"name": "r²SCAN+rVV10, with Bader's analysis of the density", "program": "our DFT code", "known_error": "In our tests on over 100 crystals, our DFT code's and VASP's mean charges of an element differed by 0.01 e in the median, and by about 0.3 e at most, in perchlorates, where our DFT code's match a calculation with all the electrons."}, "notes": ["A Bader charge is not an oxidation state: in a salt it's usually smaller, and in an alloy it also counts how the atoms share the space.", "Our own script averages the atoms' charges, and gives any maximum of the density on a bond between two like atoms of a non-metal or metalloid to those atoms.", "Electrons between the atoms, as in an electride, count as an atom's unless the density has a maximum there.", "The values leave out spin–orbit coupling.", "The remaining notes are on the crystal's structure and ground state.", "A measured crystal that otherwise matches it is reported with a distortion to a lower symmetry, which the calculated one lacks."], "structure": {"cell": {"a": 3.233}, "sites": [["Bi", "1a", 0, 0, 0]], "relaxed_in": "r²SCAN+rVV10", "starting_structure": "a calculated one from the Alexandria database"}, "values": {"mean_charges_e": {"Bi": 0.0}, "mean_basin_volumes_Å3": {"Bi": 33.8}}, "ground_state": {"method": "r²SCAN+rVV10", "program": "our DFT code", "energy_above_hull_meV_per_atom": 53, "magnetic_order": "none"}, "notes_on_the_results": {"notes": ["The remaining notes are on the crystal's structure and ground state.", "The crystal's relaxation began in space group P4/nmm with 2 atoms in the primitive cell, and ended within 0.03 Å of the higher symmetry of space group Pm-3m.", "The crystal lies 53 meV per atom above another structure of this formula, a measured one (COD 9009658) in space group R-3m."]}, "run_times": {"this_property": ["Our DFT code, r²SCAN+rVV10 single point with Bader charges (1 atom, 6,912 k-points): 4 s on 4 vCPUs (Intel Xeon)."]}}